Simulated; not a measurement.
{"formula": "TaCl5", "space_group": "C2/m", "property": "relaxed structure and ground state", "method": {"name": "RPBE", "program": "dft", "in_general": "The crystal is relaxed with density functional theory in a plane-wave PAW code, using RPBE, a GGA functional, with spin. DFT starts from a learned potential's guess (PET-MAD or PET-OMat) where that lies near the starting structure, and from the starting structure too where the guess goes far. A few collinear magnetic orders are tried wherever a moment survives, and the relaxation keeps the starting symmetry unless such an order lowers it. All this is at 0 K, for perfectly ordered crystals, without zero-point energy, spin–orbit coupling, a Hubbard U or long-range dispersion forces."}, "caution": "Some of these results are doubtful; see the notes after them.", "values": {"volume_Å3_per_atom": 42.44, "density_g_per_cm3": 2.34, "formation_energy_eV_per_atom": -1.373, "band_gap_eV": 2.9, "least_direct_gap_eV": 2.9, "magnetic_order": "none"}, "structure": {"cell": {"a": 21.537, "b": 19.864, "c": 7.145, "beta": 91.56}, "sites": [["Ta", "4g", 0, 0.1023, 0], ["Ta", "8j", 0.1665, 0.3977, 0.4301], ["Cl", "4i", 0.0455, 0, 0.1838], ["Cl", "4i", 0.2887, 0, 0.7478], ["Cl", "4i", 0.3783, 0, 0.3921], ["Cl", "8j", 0.0501, 0.1746, 0.2028], ["Cl", "8j", 0.0798, 0.4074, 0.2288], ["Cl", "8j", 0.086, 0.0926, 0.8101], ["Cl", "8j", 0.1172, 0.3254, 0.6265], ["Cl", "8j", 0.2159, 0.3254, 0.2339], ["Cl", "8j", 0.2467, 0.0926, 0.3687]], "relaxed_in": "RPBE", "starting_structure": "a measured one from the Crystallography Open Database", "before_relaxation": {"space_group": "C2/m", "cell": {"a": 18.278, "b": 17.766, "c": 5.85, "beta": 90.62}, "sites": [["Ta", "4g", 0, 0.1106, 0], ["Ta", "8j", 0.1667, 0.3893, 0.4772], ["Cl", "4i", 0.052, 0, 0.225], ["Cl", "4i", 0.2806, 0, 0.7446], ["Cl", "4i", 0.3858, 0, 0.3014], ["Cl", "8j", 0.056, 0.1915, 0.2408], ["Cl", "8j", 0.0651, 0.4019, 0.244], ["Cl", "8j", 0.1021, 0.0974, 0.7735], ["Cl", "8j", 0.1109, 0.3089, 0.7155], ["Cl", "8j", 0.2226, 0.3087, 0.2389], ["Cl", "8j", 0.2316, 0.0976, 0.2893]]}}, "measured": ["Measured at 193 K: a = 18.278 Å, b = 17.766 Å, c = 5.850 Å and β = 90.62° (Rabe and Müller, Zeitschrift für Kristallographie - New Crystal Structures 215, 1, 2000; COD 8101222). The relaxed volume is 60.9% larger. In the measured cell, the relaxed fractional coordinates put the farthest atom 0.61 Å from its measured place."], "notes_on_the_results": {"notes": ["Relaxed TaCl₅: space group C2/m, 36 atoms in the primitive cell, 42.44 Å³ per atom, 2.34 g/cm³", "Neighbours: Ta1 and Ta2 have 6 Cl at 2.29 to 2.60 Å [TaCl₆ octahedron, uneven bonds, angles 77 to 102°]. Cl1, Cl2 and Cl3 have 2 Ta at 2.60 Å (103° apart). Cl4, Cl5, Cl6, Cl7, Cl8 and Cl9 have 1 Ta at 2.29 to 2.33 Å.", "The strongest bonds, judged by their lengths, form separate Ta₂Cl₁₀ groups, and the shortest contact between those is Cl–Cl at 4.47 Å.", "DFT ends in this structure from a learned potential's guess, which lay near the starting structure.", "Formation energy: −1.373 eV per atom, from bcc Ta (space group Im-3m) and Cl₂ molecules.", "Magnetism: no moments survive from a start with parallel spins.", "Band gap (RPBE): 2.90 eV, direct, at Γ. The conduction bands are as low at the zone-boundary point k = (1, 0, 0), to within 0.01 eV. Here k is in the reciprocal axes of the conventional cell."], "on_the_method": {"caveats": ["Its layers, chains or molecules are all but unbound in this functional, so its volume probably depends on where the relaxation stopped."]}}, "run_times": {"this_calculation": ["The learned potential PET-MAD, first guess at the structure, which DFT may not use (36 atoms): 17 s on 4 vCPUs (AMD EPYC).", "RPBE single point (36 atoms, 12 k-points, spin-polarised): 25 s on 16 vCPUs (Intel Xeon).", "RPBE relaxation, 3 runs (36 atoms): from 7 s (8 k-points, 2 steps) to 1.9 min (12 k-points, 17 steps) on 16 vCPUs, summing to 2.3 min.", "RPBE single point with band energies, 2 runs (36 atoms, 8 k-points): 13 s (bands at 21 k-points) and 28 s (bands at 37 k-points) on 16 vCPUs (AMD EPYC).", "Together these used 55 vCPU-minutes."]}}